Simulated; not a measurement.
{"material": "amorphous Zn₅₆Sn₂₄Ga₂₀ oxide", "nominal_atomic_percent": {"Ga": 8.55, "O": 57.26, "Sn": 10.26, "Zn": 23.93}, "how_its_cells_were_made": "The learned potential PET-MAD-S 1.6 cooled 6 melts of about 98 atoms (starting temperature 3200 to 3600 K) at 69 to 230 K/ps, with its pressure corrected to DFT's, to 45% of their starting temperature, and then to 300 K in a few ps. VASP, in r²SCAN+rVV10 without spin, then relaxed each glass's atoms and volume at 0 K. Springs kept the hot anions from pairing. So fast a quench leaves more disorder than a real glass has, and the composition may really crystallise or unmix.", "cell": "Number 6 of 6. One cell's values scatter about the glass's.", "atoms_in_the_cell": {"Ga": 8, "O": 56, "Sn": 10, "Zn": 24}, "structure": {"method": "A learned potential's quench, last relaxed in r²SCAN+rVV10 by our DFT code.", "cubic_cell_side_angstrom": 10.75, "positions_angstrom": {"Ga": [[10.45, 5.27, 10.44], [4.36, 7.43, 9.76], [7.96, 0.96, 8.81], [3.33, 6.16, 6.79], [1.98, 0.93, 3.73], [9.2, 2.29, 3.19], [3.82, 3.04, 5.67], [5.55, 8.07, 1.5]], "O": [[1.41, 9.64, 0.67], [7.83, 3.59, 3.29], [1.9, 5.81, 7.81], [9.92, 5.3, 8.7], [2.36, 2.02, 5.09], [6.05, 2.76, 8.26], [3.48, 2.72, 7.45], [3.51, 4.87, 5.49], [5.24, 10.01, 5.11], [8.3, 0.64, 3.47], [9.36, 1.93, 1.37], [0.77, 6.72, 0.13], [10.05, 8.62, 3.1], [10.34, 5.76, 5.69], [0.73, 3.77, 10.54], [10.2, 3.23, 4.37], [4.97, 4.63, 3.03], [0.36, 2.88, 7.48], [2.08, 1.52, 1.91], [7.08, 5.5, 8.62], [9.45, 6.12, 3.24], [7.17, 5.92, 5.24], [1.0, 1.27, 10.21], [9.54, 10.12, 0.78], [8.71, 7.68, 10.74], [0.04, 8.72, 5.63], [7.14, 9.25, 2.05], [2.61, 9.97, 3.65], [1.78, 10.6, 7.72], [4.93, 10.38, 7.89], [0.16, 8.41, 8.79], [6.46, 1.78, 1.48], [7.9, 9.26, 5.2], [5.09, 7.82, 3.36], [5.41, 2.51, 4.98], [3.65, 1.25, 10.2], [8.36, 3.58, 6.35], [4.6, 9.62, 1.04], [3.4, 7.87, 6.19], [2.56, 4.37, 1.82], [8.85, 4.87, 0.51], [1.88, 6.69, 3.42], [9.14, 10.3, 8.63], [7.39, 0.88, 7.05], [6.09, 7.74, 10.3], [10.17, 0.44, 6.03], [8.62, 2.55, 9.43], [4.55, 6.15, 8.3], [6.2, 4.47, 0.09], [3.04, 8.53, 9.21], [0.15, 0.6, 3.32], [3.69, 4.08, 10.2], [7.05, 8.37, 7.75], [7.04, 0.07, 10.22], [6.86, 6.63, 1.84], [3.95, 6.83, 0.76]], "Sn": [[8.81, 4.81, 4.66], [2.41, 2.84, 0.35], [0.31, 0.56, 1.23], [5.26, 4.37, 9.01], [6.48, 9.91, 6.63], [10.66, 9.77, 7.42], [7.87, 0.26, 1.43], [7.41, 6.14, 10.66], [0.13, 7.13, 4.28], [9.6, 10.07, 4.44]], "Zn": [[4.52, 4.91, 1.17], [7.12, 6.66, 6.99], [6.71, 2.56, 6.33], [6.01, 2.95, 3.17], [1.84, 1.71, 7.06], [0.38, 4.88, 7.24], [10.59, 2.54, 9.32], [9.91, 2.33, 6.08], [7.85, 3.18, 0.55], [4.55, 1.42, 8.38], [2.91, 9.55, 1.83], [10.53, 8.53, 10.72], [8.6, 7.64, 2.16], [6.05, 6.1, 3.66], [3.37, 9.35, 7.4], [5.21, 0.55, 0.34], [3.79, 8.73, 4.53], [3.06, 5.03, 3.62], [2.08, 6.3, 1.45], [7.77, 8.94, 9.51], [2.32, 10.45, 9.77], [6.47, 9.31, 3.84], [1.54, 7.17, 9.03], [8.46, 4.15, 8.23]]}}, "density": {"method": "The volume that VASP's r²SCAN+rVV10 gave after the learned potential's quench.", "known_error": "It was 4% from the measured density (root mean square) in 45 oxide glasses and dense films.", "g_per_cm3": 5.63}, "thermal_conductivity": {"method": "Calculated by the harmonic theory of Allen and Feldman, in r²SCAN+rVV10 without spin, by our plane-wave PAW DFT code. That relaxed the cell's atoms again at its volume, to 0.003 eV/Å, and found its force constants by perturbation theory, at 500 eV and Γ. They were interpolated to 4×4×4 wavevectors, with the long-ranged forces of the Born charges. A mode's diffusivity sums its couplings to the others by the heat flux, and we gave that sum's delta function a Gaussian's standard deviation of 1 meV, which is four spacings of the lower half of the modes. The modes have Bose–Einstein statistics, and the structure is frozen at every temperature. Anharmonicity, the long free paths of sound waves, any electrons' heat and a film's interfaces are left out.", "known_error": "It usually reads low, and it failed its check on films. For about 55 bulk oxide glasses at room temperature, it gave a median 0.8 of the measured value, and 0.65 to 1.1 for eight in ten. About a quarter of those were measured as diffusivities, which we multiplied by our own heat capacities. For 19 oxide and nitride films the median was 0.8 too, but that range was 0.5 to 1.6, and it predicted the changes between one laboratory's films no better than assuming none. In–Zn and In–Ga–Zn oxides read 0.45 to 0.75, and no oxide of Hf or Zr could be checked. Other temperatures are nearly unchecked, and the cold values can be much lower still, as Si₃N₄'s was at 100 K.", "at_300_k_w_per_m_k": 0.743, "along_x_y_and_z_at_300_k_w_per_m_k": [0.711, 0.782, 0.738], "by_temperature_w_per_m_k": {"100 K": 0.437, "150 K": 0.563, "200 K": 0.647, "250 K": 0.704, "300 K": 0.743, "400 K": 0.791, "500 K": 0.817, "600 K": 0.832}}, "dielectric_response": {"method": "Perturbation theory in r²SCAN+rVV10 by our DFT code, on a shifted 2×2×2 mesh, with the ions' part from the harmonic modes at Γ. One soft mode can dominate that part in a cell.", "known_error": "These weren't themselves checked against measurements. In 356 oxide cells both constants were a median 2% above those of a method in VASP, whose static constant erred by about 25% against measured oxides. That one was 1.6 to 1.8 times too high for five of nine films with much La or Zr, and only 0.4 to 0.6 of the four highest measured constants, those of Nb₂O₅, SrTa₂O₆, LaLuO₃ and a bismuth borate.", "electronic_dielectric_constant": 4.0, "static_dielectric_constant": 10.9, "mean_born_charges_e": {"Ga": 2.85, "O": -2.01, "Sn": 3.85, "Zn": 2.13}}, "notes_on_the_results": {"remarks": ["1 of the 6 melts showed Bragg peaks at first, and ended amorphous only when cooled again, faster."]}, "run_times": ["r²SCAN+rVV10 relaxation, perturbation theory with a field and Allen–Feldman sums in our DFT code (98 atoms): 625 s on 16 vCPUs (AMD EPYC)."]}